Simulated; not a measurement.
{"conductor": "Ta2Si (CuAl2 type)", "space_group": "I4/mcm (140)", "shape": "a free-standing (101) film with both faces ending in Ta that, as cut, lies 0.34 Å above the next layer, of Si", "atoms_in_the_bare_cut's_repeat": "Ta12Si6", "nominal_thickness_nm_at_r²SCAN's_lattice": 1.17, "series": ["The (101) films of Ta2Si (CuAl2 type) with both faces ending in Ta that, as cut, lies 0.34 Å above the next layer, of Si", "Conductors' bare films of about 1.15 nm in thickness"], "about": "The ballistic conductance counts the channels that are open along the current, with the atoms at rest. It's the most that this perfect periodic structure could pass, with ideal contacts, and isn't a resistivity: a real line conducts far less once it's longer than a mean free path, and roughness can scatter its surface's states most.", "method": "Plane-wave PAW DFT in VASP, in r²SCAN, PBEsol, RPBE and PBEsol+SOC, at 450 eV, with the datasets Si and Ta_pv, about 15 Å of vacuum and no dipole correction. The structure is r²SCAN's, and in PBEsol and RPBE it's scaled evenly to that method's own bulk volume, without being relaxed again. PBEsol+SOC adds spin–orbit coupling to PBEsol's converged potential, without further self-consistency. The self-consistent run, which gives the work function, has a Gaussian smearing of 0.06 eV, and k-points that span 60 Å or more. In its fixed potential we took the bands and their slopes at 192 k-points in r²SCAN. Our own script then continued each level linearly across its cell of that mesh, found the chemical potential at 300 K, and averaged the number of open channels over the electrons' energies. The bulk's values are calculated likewise, along the same direction. The nominal thickness is that of a layer that holds the conductor's atoms at the bulk's mean volume for an atom. The excess energy is at 0 K, over as much of the bulk crystal as its atoms make. 1 fΩ m² is 10⁻¹⁵ Ω m², and one quantum is 77.5 µS.", "structure_found_by": "It's a flat cut through the crystal. It keeps r²SCAN's bulk lattice along its plane, in the shortest repeat. PBEsol relaxed all its atoms, both as cut and from a shaken start with no symmetry. The shaken one ended no lower, to within 7 meV, so r²SCAN then relaxed the other. Longer repeats and other packings weren't searched, so it needn't be the lowest form, and a real film might reconstruct or break up. r²SCAN's relaxation has 0.1 eV of smearing, and k-points that span 40 Å or more. With those it also tried a start with parallel moments and one with mixed signs. No moment of 0.1 μB stayed that lowers the cell by 3 meV, so the final runs start with no spin.", "tests": "Our sums gave free electrons' exact conductance within 1% in one, two and three dimensions, but they can miscount at a node or a small gap, usually upwards, unless the mesh there is very fine. Several metals' bulk conductances are within about 1% of those that a second code, our DFT code, gave by another method, and CoSi's and CuAl2's within 3%. A finer mesh moved most tested bulks' by at most about 1%. In seven films, of Cu, Ru, Mo, NiAl, MoP, CoSi and NbAs, a cutoff of 600 eV, 5 Å more vacuum, denser k-points or a finer mesh for the bands moved r²SCAN's conductance by at most 1.1%, its excess energy by 0.4% and its work function by 0.03 eV (0.7%). ", "lab_check": "The conductance hasn't been checked against measurements. The work functions missed our check, on 24 clean faces of ten elements, in films of 1.5 nm or more, against Derry, Kern and Worth's recommended values (as arXiv:1902.07811 quotes them). On average r²SCAN's were 0.28 eV (5.9%) off, PBEsol's 0.20 eV (4.2%) and RPBE's 0.41 eV (8.7%), mostly too low, where our mark was 5%. Their changes between faces were 38 to 43% off, against a mark of 35%, though about 89% had the right sign.", "results": {"r²SCAN": {"ballistic_conductance_along": {"[1-1-1]": {"in_quanta_of_2e2_over_h_per_nm_of_width": 4.63, "per_area_of_the_cross_section_per_fOhm_m2": 0.306, "the_bulk's_per_fOhm_m2": 0.457, "over_the_bulk's": 0.669, "quanta_with_the_chemical_potential_shifted_by_eV": {"-0.2": 4.52, "-0.1": 4.3, "+0.1": 4.12, "+0.2": 4.38}, "conductivity_over_the_bulk's_if_all_states_had_one_lifetime": 0.307}, "[010]": {"in_quanta_of_2e2_over_h_per_nm_of_width": 4.64, "per_area_of_the_cross_section_per_fOhm_m2": 0.307, "the_bulk's_per_fOhm_m2": 0.412, "over_the_bulk's": 0.745, "quanta_with_the_chemical_potential_shifted_by_eV": {"-0.2": 4.62, "-0.1": 4.64, "+0.1": 3.77, "+0.2": 4.03}, "conductivity_over_the_bulk's_if_all_states_had_one_lifetime": 0.352}}, "density_of_states_at_the_chemical_potential_per_eV_and_atom_of_the_conductor": 0.745, "the_bulk's_density_of_states": 0.48, "work_function_eV": 3.99, "excess_energy_eV_per_atom": 0.468, "excess_energy_per_nominal_surface_J_m2": 2.74}, "PBEsol": {"lengths_scaled_by": 0.9956, "ballistic_conductance_along": {"[1-1-1]": {"in_quanta_of_2e2_over_h_per_nm_of_width": 4.87, "per_area_of_the_cross_section_per_fOhm_m2": 0.323, "the_bulk's_per_fOhm_m2": 0.442, "over_the_bulk's": 0.731, "quanta_with_the_chemical_potential_shifted_by_eV": {"-0.2": 5.08, "-0.1": 4.78, "+0.1": 4.55, "+0.2": 4.71}, "conductivity_over_the_bulk's_if_all_states_had_one_lifetime": 0.355}, "[010]": {"in_quanta_of_2e2_over_h_per_nm_of_width": 4.81, "per_area_of_the_cross_section_per_fOhm_m2": 0.319, "the_bulk's_per_fOhm_m2": 0.395, "over_the_bulk's": 0.807, "quanta_with_the_chemical_potential_shifted_by_eV": {"-0.2": 4.69, "-0.1": 4.54, "+0.1": 4.3, "+0.2": 4.49}, "conductivity_over_the_bulk's_if_all_states_had_one_lifetime": 0.394}}, "density_of_states_at_the_chemical_potential_per_eV_and_atom_of_the_conductor": 0.754, "the_bulk's_density_of_states": 0.499, "work_function_eV": 4.09, "excess_energy_eV_per_atom": 0.483, "excess_energy_per_nominal_surface_J_m2": 2.85}, "RPBE": {"lengths_scaled_by": 1.009, "ballistic_conductance_along": {"[1-1-1]": {"in_quanta_of_2e2_over_h_per_nm_of_width": 4.65, "per_area_of_the_cross_section_per_fOhm_m2": 0.305, "the_bulk's_per_fOhm_m2": 0.443, "over_the_bulk's": 0.687, "quanta_with_the_chemical_potential_shifted_by_eV": {"-0.2": 4.63, "-0.1": 4.41, "+0.1": 4.2, "+0.2": 4.54}, "conductivity_over_the_bulk's_if_all_states_had_one_lifetime": 0.321}, "[010]": {"in_quanta_of_2e2_over_h_per_nm_of_width": 4.57, "per_area_of_the_cross_section_per_fOhm_m2": 0.299, "the_bulk's_per_fOhm_m2": 0.401, "over_the_bulk's": 0.747, "quanta_with_the_chemical_potential_shifted_by_eV": {"-0.2": 4.49, "-0.1": 4.45, "+0.1": 3.9, "+0.2": 4.18}, "conductivity_over_the_bulk's_if_all_states_had_one_lifetime": 0.353}}, "density_of_states_at_the_chemical_potential_per_eV_and_atom_of_the_conductor": 0.813, "the_bulk's_density_of_states": 0.529, "work_function_eV": 3.87, "excess_energy_eV_per_atom": 0.419, "excess_energy_per_nominal_surface_J_m2": 2.41}, "PBEsol+SOC": {"lengths_scaled_by": 0.9956, "ballistic_conductance_along": {"[1-1-1]": {"in_quanta_of_2e2_over_h_per_nm_of_width": 3.48, "per_area_of_the_cross_section_per_fOhm_m2": 0.231, "the_bulk's_per_fOhm_m2": 0.295, "over_the_bulk's": 0.782, "quanta_with_the_chemical_potential_shifted_by_eV": {"-0.2": 3.85, "-0.1": 3.29, "+0.1": 3.81, "+0.2": 3.88}, "conductivity_over_the_bulk's_if_all_states_had_one_lifetime": 0.325}, "[010]": {"in_quanta_of_2e2_over_h_per_nm_of_width": 3.44, "per_area_of_the_cross_section_per_fOhm_m2": 0.228, "the_bulk's_per_fOhm_m2": 0.257, "over_the_bulk's": 0.888, "quanta_with_the_chemical_potential_shifted_by_eV": {"-0.2": 3.87, "-0.1": 3.45, "+0.1": 3.57, "+0.2": 3.82}, "conductivity_over_the_bulk's_if_all_states_had_one_lifetime": 0.383}}, "density_of_states_at_the_chemical_potential_per_eV_and_atom_of_the_conductor": 0.672, "the_bulk's_density_of_states": 0.335}}, "agreement_on_the_conductance_per_area": {"[1-1-1]": {"range_across_methods_as_percent_of_their_mean": 32, "it_is": "below the bulk's in every method"}, "[010]": {"range_across_methods_as_percent_of_their_mean": 31, "it_is": "below the bulk's in every method"}}, "inside_the_film": {"about": "In r²SCAN. The shares of the conductance along [1-1-1] weigh each state by its projections on the atoms' spheres, which favour d orbitals.", "layers": 18, "spacings_of_the_top_layers_in_the_bulk_and_here_A": [[0.338, -0.084], [0.338, 0.607], [1.28, 1.142]], "percent_of_the_conductance_by_layer_from_the_top": [["Ta", 12.4], ["Si", 1.3], ["Ta", 9.1], ["Ta", 5.7], ["Si", 0.4], ["Ta", 7.3], ["Ta", 6.9], ["Si", 0.2], ["Ta", 6.8], ["Ta", 6.7], ["Si", 0.2], ["Ta", 6.8], ["Ta", 7.3], ["Si", 0.4], ["Ta", 5.7], ["Ta", 9.1], ["Si", 1.3], ["Ta", 12.3]]}, "structure_in_r²SCAN": {"repeat_A": [[5.0425, 0.0, 0.0], [1.2677, 4.8805, 0.0]], "currents'_directions": {"[1-1-1]": [1.0, 0.0, 0.0], "[010]": [0.612, -0.791, 0.0]}, "atoms_A": [["Ta", 1.975, 2.829, 7.752], ["Si", 0.632, 0.512, 7.668], ["Ta", 3.159, -0.201, 8.275], ["Ta", 4.431, 2.152, 9.417], ["Si", 1.896, 1.418, 9.843], ["Ta", 0.592, -0.822, 10.129], ["Ta", 3.202, -0.186, 11.458], ["Si", 3.157, 2.44, 11.742], ["Ta", 0.629, 1.76, 12.117], ["Ta", 0.611, -0.801, 13.383], ["Si", 3.125, -1.481, 13.758], ["Ta", 3.08, 1.145, 14.042], ["Ta", 0.647, 1.781, 15.371], ["Si", 4.386, -0.459, 15.657], ["Ta", 1.851, -1.193, 16.083], ["Ta", 3.123, 1.16, 17.225], ["Si", 0.607, 0.447, 17.832], ["Ta", -0.735, -1.87, 17.748]]}, "run_times": ["r²SCAN relaxation of a bulk crystal, in VASP, 2 runs (6 atoms): 117 to 229 s each on 16 vCPUs (AMD EPYC, Intel Xeon).", "r²SCAN bands of a bulk crystal, in VASP (6 atoms): 368 s on 32 vCPUs (Intel Xeon).", "PBEsol relaxation of a bulk crystal, in VASP, 2 runs (6 atoms): 30 to 175 s each on 16 vCPUs (Intel Xeon).", "PBEsol bands of a bulk crystal, in VASP (6 atoms): 208 s on 32 vCPUs (Intel Xeon).", "RPBE relaxation of a bulk crystal, in VASP, 2 runs (6 atoms): 35 to 297 s each on 16 vCPUs (AMD EPYC, Intel Xeon).", "RPBE bands of a bulk crystal, in VASP (6 atoms): 155 s on 32 vCPUs (AMD EPYC).", "PBEsol bands with spin–orbit coupling of a bulk crystal, in VASP (6 atoms): 788 s on 32 vCPUs (Intel Xeon).", "PBEsol relaxation of a film, in VASP, 2 runs (18 atoms): 1,130 to 1,336 s each on 16 vCPUs (Intel Xeon).", "r²SCAN relaxation of a film, in VASP (18 atoms): 2,479 s on 16 vCPUs (AMD EPYC).", "r²SCAN single point of a film, in VASP, 2 runs (18 atoms): 2,635 to 3,030 s each on 16 vCPUs (AMD EPYC, Intel Xeon).", "r²SCAN bands of a film, in VASP (18 atoms): 5,569 s on 16 vCPUs (AMD EPYC).", "r²SCAN single point of a bulk crystal, in VASP (6 atoms): 1,065 s on 16 vCPUs (AMD EPYC).", "PBEsol bands of a film, in VASP (18 atoms): 2,228 s on 16 vCPUs (AMD EPYC).", "PBEsol single point of a bulk crystal, in VASP (6 atoms): 654 s on 16 vCPUs (Intel Xeon).", "RPBE bands of a film, in VASP (18 atoms): 2,275 s on 16 vCPUs (AMD EPYC).", "RPBE single point of a bulk crystal, in VASP (6 atoms): 448 s on 16 vCPUs (AMD EPYC).", "PBEsol bands with spin–orbit coupling of a film, in VASP (18 atoms): 8,234 s on 16 vCPUs (AMD EPYC)."]}